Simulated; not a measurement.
{"formula": "Sc2IrAl", "space_group": "P4/mmm", "property": "Bader charges", "method": {"name": "r²SCAN, with Bader's analysis of the density", "program": "our DFT code", "known_error": "In our tests on over 100 crystals, our DFT code's and VASP's mean charges of an element differed by 0.01 e in the median, and by about 0.3 e at most, in perchlorates, where our DFT code's match a calculation with all the electrons."}, "notes": ["A Bader charge is not an oxidation state: in a salt it's usually smaller, and in an alloy it also counts how the atoms share the space.", "Our own script averages the atoms' charges, and gives any maximum of the density on a bond between two like atoms of a non-metal or metalloid to those atoms.", "Electrons between the atoms, as in an electride, count as an atom's unless the density has a maximum there.", "The values leave out spin–orbit coupling."], "structure": {"cell": {"a": 3.307, "c": 6.532}, "sites": [["Sc", "2g", 0, 0, 0.2347], ["Ir", "1c", 0.5, 0.5, 0], ["Al", "1d", 0.5, 0.5, 0.5]], "relaxed_in": "r²SCAN", "starting_structure": "a calculated one from the Alexandria database"}, "values": {"mean_charges_e": {"Sc": 1.5, "Ir": -2.07, "Al": -0.94}, "mean_basin_volumes_Å3": {"Sc": 10.8, "Ir": 26.8, "Al": 23.2}}, "ground_state": {"method": "r²SCAN", "program": "our DFT code", "energy_above_hull_meV_per_atom": 80, "magnetic_order": "none"}, "run_times": {"this_property": ["Our DFT code, r²SCAN single point with Bader charges (4 atoms, 2,744 k-points): 12 s on 4 vCPUs (AMD EPYC)."]}}